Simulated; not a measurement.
{"formula": "CsMnCl3", "space_group": "R-3m", "property": "Raman spectrum", "method": {"name": "harmonic modes at Γ, from force constants by displacements in r²SCAN+U+rVV10, and Raman tensors by perturbation theory in PBEsol, with Placzek's formula for a powder's areas at 532 nm and 300 K, off resonance", "program": "The DFT code, with our own scripts for the modes, their symmetries and their areas", "known_error": "In our tests on 11 magnets with a gap, ten of them with a U, half of 62 measured Raman lines were met within 1.2%, and nine in ten within 3.8%."}, "notes": ["Strongest means of largest area. Widths aren't calculated, and a narrow line may stand taller.", "At third order the DFT code takes a magnet only in a GGA without a U, whose gap is usually far too narrow, and the response may then be several times too large. So the lines' areas, the permittivity and any longitudinal frequency are unsettled, and nothing that rests on them counts as a value.", "Only a few kinds of bond are examined in naming a mode's motion, so it may also stretch others.", "Scattering by magnons is left out.", "The remaining notes are on the crystal's structure and ground state.", "In our tests on five chlorides and bromides, the gap in r²SCAN with a U was up to 1.5 eV too narrow.", "r²SCAN+U+rVV10 can choose the wrong magnetic order, or give one to a crystal that really has none."], "caution": "Some of these results are doubtful; see the notes after them.", "structure": {"cell": {"a": 7.239, "c": 27.267}, "sites": [["Cs", "3a", 0, 0, 0], ["Cs", "6c", 0, 0, 0.2196], ["Mn", "3b", 0, 0, 0.5], ["Mn", "6c", 0, 0, 0.3844], ["Cl", "9e", 0.5, 0, 0], ["Cl", "18h", 0.1596, 0.8404, 0.5571]], "relaxed_in": "r²SCAN+U+rVV10 (U = 1.7 eV on Mn)", "starting_structure": "a measured one from the Crystallography Open Database"}, "values": {"lines_allowed_by_symmetry": 9, "strongest_line_cm-1": null, "strongest_line_percent_of_area": null, "strongest_line_efficiency_1e-9_per_cm_per_sr": null, "total_efficiency_1e-9_per_cm_per_sr": null, "lines": [{"frequency_cm-1": 48, "symmetry": "A1g", "area_percent_of_strongest": null, "kinetic_energy_and_motion": "Cs 99%"}, {"frequency_cm-1": 52, "symmetry": "Eg", "area_percent_of_strongest": null, "kinetic_energy_and_motion": "Cs 93%"}, {"frequency_cm-1": 105, "symmetry": "Eg", "area_percent_of_strongest": null, "kinetic_energy_and_motion": "Cl 78%, Mn 16%"}, {"frequency_cm-1": 141, "symmetry": "Eg", "area_percent_of_strongest": null, "kinetic_energy_and_motion": "Cl 93%; stretches Mn–Cl"}, {"frequency_cm-1": 152, "symmetry": "A1g", "area_percent_of_strongest": null, "kinetic_energy_and_motion": "Mn 54%, Cl 45%"}, {"frequency_cm-1": 157, "symmetry": "Eg", "area_percent_of_strongest": null, "kinetic_energy_and_motion": "Cl 65%, Mn 34%"}, {"frequency_cm-1": 200, "symmetry": "Eg", "area_percent_of_strongest": null, "kinetic_energy_and_motion": "Cl 57%, Mn 42%; stretches Mn–Cl"}, {"frequency_cm-1": 229, "symmetry": "A1g", "area_percent_of_strongest": null, "kinetic_energy_and_motion": "Cl 67%, Mn 33%; stretches Mn–Cl"}, {"frequency_cm-1": 254, "symmetry": "A1g", "area_percent_of_strongest": null, "kinetic_energy_and_motion": "Cl 88%; stretches Mn–Cl"}], "optical_modes_by_where_symmetry_allows_them": {"Raman": "4A1g + 5Eg", "infrared": "7A2u + 9Eu", "neither Raman nor infrared": "2A1u + A2g"}, "mean_electronic_permittivity_in_PBEsol": null}, "ground_state": {"method": "r²SCAN+U+rVV10", "program": "dft", "energy_above_hull_meV_per_atom": 0, "magnetic_order": "antiferromagnetic"}, "notes_on_the_results": {"notes": ["Its lines under 50 cm⁻¹ aren't counted among the strongest, in the shares or in the efficiencies. They lie close to the laser's own line, and their areas go nearly as the inverse square of an unsure frequency. As calculated, and in percent of the strongest line above 50 cm⁻¹, the area is 11 at 48 cm⁻¹.", "By the unsettled areas, the line of largest area above 50 cm⁻¹, at 254 cm⁻¹ and of symmetry A1g, has an efficiency of 66.0 × 10⁻⁹ per cm and steradian, and 32% of the area of all the lines above 50 cm⁻¹. Together, they have 209 × 10⁻⁹ per cm and steradian.", "The line at 200 cm⁻¹ is 99% as strong as the strongest, so a small error could make them change places.", "In the vibration at 254 cm⁻¹, with the largest move of an atom taken as 0.1 Å, the first-order changes of length include −0.03 to +0.11 Å for Mn–Cl (2.51 to 2.56 Å long, and changing most at 2.56) and −0.06 to 0.00 Å for Cs–Cl (3.62 to 3.74 Å long, and changing most at 3.71).", "For the three strongest lines above 50 cm⁻¹ by the unsettled areas, the sites with at least 15% of the kinetic energy are: Cl2 (88%) in the A1g line at 254 cm⁻¹; Cl2 (57%) and Mn2 (42%) in the Eg line at 200 cm⁻¹; Cl2 (78%) and Mn2 (16%) in the Eg line at 105 cm⁻¹. An element's sites are numbered in the structure's order.", "With a least direct gap of only 2.20 eV in PBEsol, the Raman strengths are rough, and in our test a gap of 1.2 eV gave ZnO the wrong strongest line. They grow fast as a gap narrows, so any error in the gap shows in them, and a laser of 2.33 eV that is near the real gap, or above it, gives other strengths, by resonance.", "A separate calculation of its harmonic spectrum, by frozen waves, found no imaginary mode at its own wavevectors."]}, "run_times": {"this_property": ["r²SCAN+U+rVV10 finite-difference Γ-point phonons with their ground state (30 atoms, 16 k-points, spin-polarised): 3.8 min on 16 vCPUs (AMD EPYC).", "PBEsol single point, 2 runs (30 atoms, 16 k-points, spin-polarised): 17 to 29 s each on 4 vCPUs (Intel Xeon).", "PBEsol single point (30 atoms, 50 k-points, spin-polarised): 26 s on 16 vCPUs (Intel Xeon).", "PBEsol DFPT Raman tensors and χ⁽²⁾ with their ground state (30 atoms, 16 k-points, 72-point k-mesh for the field's response in a reduced basis, spin-polarised): 60 min on 32 vCPUs (Intel Xeon).", "PBEsol single point with band energies, 2 runs (30 atoms, 50 k-points, spin-polarised): 23 s (bands at 25 k-points) and 23 s (bands at 8 k-points) on 16 vCPUs.", "Together these used 33 vCPU-hours."]}}